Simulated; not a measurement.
{"material": "amorphous Ti₈₈Sr₁₂ oxide", "nominal_atomic_percent": {"O": 65.28, "Sr": 4.17, "Ti": 30.56}, "how_its_cells_were_made": "The learned potential PET-MAD-S 1.6 cooled 6 melts of about 99 atoms (starting temperature 2900 to 3300 K) at 64 to 73 K/ps, with its pressure corrected to DFT's, to 45% of their starting temperature, and then to 300 K in a few ps. VASP, in r²SCAN+rVV10 without spin, then relaxed each glass's atoms and volume at 0 K. Springs kept the hot anions from pairing. So fast a quench leaves more disorder than a real glass has, and the composition may really crystallise or unmix.", "cell": "Number 6 of 6. One cell's values scatter about the glass's.", "atoms_in_the_cell": {"O": 65, "Sr": 5, "Ti": 30}, "structure": {"method": "A learned potential's quench, last relaxed in r²SCAN+rVV10 by our DFT code.", "cubic_cell_side_angstrom": 10.579, "positions_angstrom": {"O": [[0.79, 1.0, 8.49], [9.83, 2.4, 0.21], [2.05, 9.04, 9.41], [1.78, 2.86, 1.58], [2.75, 10.54, 4.55], [1.74, 4.15, 7.03], [10.5, 0.01, 0.14], [5.19, 3.39, 3.32], [1.19, 6.81, 7.44], [3.63, 5.69, 7.9], [7.53, 7.85, 3.96], [9.36, 7.71, 6.07], [6.19, 3.7, 7.83], [0.47, 2.43, 5.64], [8.17, 4.43, 9.29], [5.44, 7.32, 6.91], [10.02, 3.02, 8.27], [10.29, 8.4, 3.73], [2.62, 6.31, 10.25], [8.3, 8.77, 0.05], [1.21, 9.73, 6.31], [4.84, 9.91, 6.04], [2.92, 1.67, 6.81], [5.82, 1.51, 6.7], [3.16, 8.39, 7.01], [10.02, 4.79, 1.18], [10.13, 1.64, 2.58], [4.67, 6.47, 4.67], [9.92, 0.07, 4.65], [2.57, 0.94, 0.1], [1.3, 6.37, 2.27], [3.28, 8.83, 1.12], [6.51, 5.55, 3.0], [4.7, 8.14, 9.52], [7.0, 4.54, 5.58], [3.98, 10.42, 8.36], [10.24, 8.3, 8.72], [6.76, 9.69, 8.19], [7.91, 1.91, 8.44], [2.35, 8.3, 3.77], [9.08, 10.42, 7.99], [5.38, 5.63, 0.36], [7.49, 0.18, 2.42], [7.62, 10.16, 5.55], [3.97, 2.76, 8.93], [8.45, 2.13, 6.08], [9.22, 5.02, 6.77], [1.58, 3.79, 9.64], [5.35, 10.5, 0.26], [4.19, 6.73, 2.27], [3.97, 0.97, 2.56], [4.28, 3.31, 0.96], [6.26, 8.11, 1.44], [8.08, 2.42, 3.56], [2.63, 2.5, 4.36], [7.95, 0.77, 0.13], [2.28, 5.96, 5.23], [10.57, 5.7, 9.18], [8.09, 7.11, 8.31], [0.26, 4.27, 3.93], [4.26, 4.01, 5.79], [1.34, 10.3, 2.45], [2.72, 4.58, 3.2], [7.16, 3.25, 1.23], [4.99, 9.18, 3.45]], "Sr": [[6.12, 5.89, 8.72], [0.51, 8.17, 0.67], [5.97, 0.89, 4.21], [8.79, 5.66, 4.32], [6.1, 2.12, 9.91]], "Ti": [[8.43, 8.82, 8.86], [5.83, 4.39, 1.67], [3.1, 10.46, 6.33], [4.65, 2.8, 7.14], [8.07, 3.55, 7.35], [3.64, 9.97, 10.08], [0.9, 4.57, 2.22], [4.1, 7.11, 0.37], [8.78, 8.88, 4.82], [1.91, 5.44, 8.68], [1.08, 2.41, 7.35], [5.55, 4.76, 4.64], [2.78, 6.52, 3.46], [1.29, 8.64, 7.86], [3.43, 9.78, 2.82], [9.68, 1.24, 9.23], [8.42, 1.81, 1.75], [2.91, 2.76, 10.38], [9.79, 4.17, 9.95], [9.59, 1.86, 4.51], [0.97, 9.61, 4.29], [6.98, 9.88, 0.89], [5.89, 7.55, 3.06], [0.82, 1.02, 1.26], [3.69, 6.72, 6.42], [7.56, 0.58, 7.09], [5.12, 8.97, 7.61], [9.72, 6.55, 7.59], [1.87, 4.02, 5.05], [3.44, 2.73, 2.78]]}}, "density": {"method": "The volume that VASP's r²SCAN+rVV10 gave after the learned potential's quench.", "known_error": "It was 4% from the measured density (root mean square) in 45 oxide glasses and dense films.", "g_per_cm3": 4.09}, "thermal_conductivity": {"method": "Calculated by the harmonic theory of Allen and Feldman, in r²SCAN+rVV10 without spin, by our plane-wave PAW DFT code. That relaxed the cell's atoms again at its volume, to 0.003 eV/Å, and found its force constants by perturbation theory, at 500 eV and Γ. They were interpolated to 4×4×4 wavevectors, with the long-ranged forces of the Born charges. A mode's diffusivity sums its couplings to the others by the heat flux, and we gave that sum's delta function a Gaussian's standard deviation of 1.2 meV, which is four spacings of the lower half of the modes. The modes have Bose–Einstein statistics, and the structure is frozen at every temperature. Anharmonicity, the long free paths of sound waves, any electrons' heat and a film's interfaces are left out.", "known_error": "It usually reads low, and it failed its check on films. For about 55 bulk oxide glasses at room temperature, it gave a median 0.8 of the measured value, and 0.65 to 1.1 for eight in ten. About a quarter of those were measured as diffusivities, which we multiplied by our own heat capacities. For 19 oxide and nitride films the median was 0.8 too, but that range was 0.5 to 1.6, and it predicted the changes between one laboratory's films no better than assuming none. In–Zn and In–Ga–Zn oxides read 0.45 to 0.75, and no oxide of Hf or Zr could be checked. Other temperatures are nearly unchecked, and the cold values can be much lower still, as Si₃N₄'s was at 100 K.", "at_300_k_w_per_m_k": 1.09, "along_x_y_and_z_at_300_k_w_per_m_k": [1.05, 1.07, 1.16], "by_temperature_w_per_m_k": {"100 K": 0.486, "150 K": 0.718, "200 K": 0.888, "250 K": 1.01, "300 K": 1.09, "400 K": 1.2, "500 K": 1.26, "600 K": 1.3}}, "dielectric_response": {"method": "Perturbation theory in r²SCAN+rVV10 by our DFT code, on a shifted 2×2×2 mesh, with the ions' part from the harmonic modes at Γ. One soft mode can dominate that part in a cell.", "known_error": "These weren't themselves checked against measurements. In 356 oxide cells both constants were a median 2% above those of a method in VASP, whose static constant erred by about 25% against measured oxides. That one was 1.6 to 1.8 times too high for five of nine films with much La or Zr, and only 0.4 to 0.6 of the four highest measured constants, those of Nb₂O₅, SrTa₂O₆, LaLuO₃ and a bismuth borate.", "electronic_dielectric_constant": 5.22, "static_dielectric_constant": 27.8, "mean_born_charges_e": {"O": -2.6, "Sr": 2.68, "Ti": 5.18}}, "run_times": ["r²SCAN+rVV10 relaxation, perturbation theory with a field and Allen–Feldman sums in our DFT code (100 atoms): 542 s on 16 vCPUs (AMD EPYC)."]}